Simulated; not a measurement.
{"formula": "UPuCl6", "space_group": "R-3", "property": "effective masses", "method": {"name": "r²SCAN+U without spin–orbit coupling or phonons, as the bare bands' conductivity masses, averaged over each edge's carriers at 300 K", "program": "The DFT code and BoltzTraP2 26.3.1"}, "notes": ["A carrier's mass is the harmonic mean over directions.", "The distance to the next band is the least at one k-point, among the states within 0.1 eV of the edge.", "The masses are averaged over magnetic domains.", "A density-of-states mass is that of one band with both spins which would hold as many carriers.", "The moments are held in their order, which a real crystal may have lost at 300 K. Another order, even of nearly the same energy, can halve or double a heavy mass.", "These masses can depend strongly on the U, and with the same U two codes differed by a quarter in one of our tests. Real carriers in such a crystal may hop as small polarons, which are left out.", "In reality an actinide's 5f bands are much changed by spin–orbit coupling and by correlation, which are left out, so the figures for any edge that is made of them are only a rough guide.", "Coordinates of k are in the reciprocal axes of the conventional cell.", "The remaining notes are on the crystal's structure and ground state.", "A partly filled 5f shell has several states in r²SCAN, and a calculation can end in one that is up to 0.1 eV per atom above the lowest, with another gap and another ranking of the magnetic orders.", "The ground state's moments on uranium and plutonium are the spins alone, without the orbital moments that spin–orbit coupling brings. The real moments on uranium and plutonium, and their order, may be quite different, or they may vanish.", "r²SCAN puts the filled 5f levels of plutonium too high and the empty ones too low, so the real gap may be much wider than r²SCAN's, as it was by 1.5 to 2 eV in our tests of three dioxides.", "r²SCAN+U can choose the wrong magnetic order, or give one to a crystal that really has none."], "caution": "Some of these results are doubtful; see the notes after them.", "structure": {"cell": {"a": 6.707, "c": 19.327}, "sites": [["U", "3a", 0, 0, 0], ["Pu", "3b", 0, 0, 0.5], ["Cl", "18f", -0.0039, 0.3313, 0.7499]], "relaxed_in": "r²SCAN+U (U = 1 eV on uranium)", "starting_structure": "a calculated one from the Alexandria database"}, "values": {"electron_mass_mₑ": 8.4, "electron_masses_by_direction_mₑ": {"in the ab plane": 9.4, "along c": 6.8}, "electron_density_of_states_mass_mₑ": 4.5, "effective_density_of_conduction_states_at_300_K_per_cm3": 2.4e+20, "conduction_bottom_at": "zone-boundary point k = (0.5, 0, 0.5)", "distance_to_the_next_conduction_band_of_its_spin_eV": 0.0, "distance_to_the_conduction_bottom_of_the_other_spin_eV": 1.69, "hole_mass_mₑ": 39, "hole_masses_by_direction_mₑ": {"in the ab plane": 46, "along c": 30}, "hole_density_of_states_mass_mₑ": 15, "effective_density_of_valence_states_at_300_K_per_cm3": 1.4e+21, "valence_top_at": "zone-boundary point k = (0, 0.5, 1)", "distance_to_the_next_valence_band_of_its_spin_eV": 0.0, "distance_to_the_valence_top_of_the_other_spin_eV": "over 3"}, "ground_state": {"method": "r²SCAN+U", "program": "dft", "energy_above_hull_meV_per_atom": 72, "magnetic_order": "ferromagnetic"}, "notes_on_the_results": {"notes": ["Holes, whose edge lies at the zone-boundary point k = (0, 0.5, 1): 46.2 mₑ in the ab plane and 29.9 along c, with a harmonic mean of 39.1. Their density-of-states mass, that of one band with both spins which would hold as many carriers as all their valleys do, is 14.6 mₑ. At the edge's own wavevector, the next band of its spin lies 0.03 eV lower. Among the states within 0.1 eV of the edge, that vertical distance falls to zero. The other spin's edge lies about 3.00 eV lower.", "The gap of these bands, 0.47 eV, is well under HSE06's, 1.66, so their edges may be other states than the real ones, or have other shapes.", "The remaining notes are on the crystal's structure and ground state.", "In its magnetic order, a distortion strains the crystal by up to 0.5% and shifts atoms by up to 0.01 Å, which is averaged out in the structure that is given."], "on_the_method": {"known_error": "We have no test on magnets or on bands as narrow as its electrons' and holes', whose masses depend strongly on the functional and the U, and whose real carriers often hop as small polarons."}}, "run_times": {"this_property": ["r²SCAN+U single point with band energies, 4 runs (8 atoms, 240 k-points, spin-polarised): from 1.7 min (bands at 320 k-points) to 4.5 min (bands at 288 k-points) on 16 vCPUs, summing to 12 min.", "BoltzTraP2, band interpolation and Boltzmann transport (8 atoms, 5 bands, 360 irreducible k-points): 3 s on 4 vCPUs (AMD EPYC).", "Together these used 3.3 vCPU-hours."]}}